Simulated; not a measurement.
{"film": "Mo", "face": "Mo(321)", "precursor": "MoH2Cp2", "co_reactants": ["CH3OH"], "abbreviations": {"CpH": "cyclopentadiene, C5H6", "Cp": "cyclopentadienyl, C5H5"}, "about": "A calculated cycle of thermal atomic layer deposition (ALD), in growth on one face of the film itself, so it says nothing of nucleation on another material. Its values are calculated, and use a measurement only where they say so. The precursor and the process may never have been tried, and volatility wasn't calculated. * marks an adsorbed species, (g) a gas and (s) a solid. Formulas show which atoms are joined, and no multiple bonds.", "caveat": "In rev-vdW-DF2's tests of this slab with Cl, CO and an adatom, a finer k-mesh than the energies' moved an energy of adsorption by up to 0.02 eV (0.9%), a wider cell (where the site was the same) by 0.010 eV (0.5%), and more held layers by 0.007 eV (0.4%), where the percentages are of those energies' mean size.", "series": ["Thermal ALD on Mo(321) with CH3OH, in which the metal's precursor changes", "Thermal ALD on Mo(321) from MoH2Cp2, in which the co-reactant changes", "Thermal ALD from MoH2Cp2 and CH3OH, in which the film or its face changes"], "conditions": "MoH2Cp2 at 10 Pa for 2 s, then CH3OH at 100 Pa for 10 s, each followed by 5 s in vacuum.", "method": {"slab": "The slab was cut from the crystal at rev-vdW-DF2's lattice (a = 3.149 Å), and is 8.2 Å thick, with its lowest 45% of atoms held. It has narrow (110) terraces, between close-packed steps.", "dft": "Plane-wave PAW DFT in our DFT code. Each adsorbed fragment and each step was calculated alone on a slab about 11 to 14 Å wide. Learned potentials proposed poses and paths, and rev-vdW-DF2 gave the structures and the adsorbates' harmonic vibrations. r²SCAN+rVV10, optB88-vdW and RPBE are single points on those. optB88-vdW is close kin to rev-vdW-DF2, so their agreement shows little. RPBE has no dispersion, and can leave a molecule unbound on those structures, which acts as a false barrier to its landing, so its kinetics means little for bulky precursors.", "network": "The steps were listed by rule: the loss of each ligand, the scissions of small fragments, chosen transfers of H and of ligands, and the ways to volatile products. A step outside that list may be faster. A metal complex or silane that any of our cycles doses is taken only in the pose in which it lands, even where a step makes it on the face. Some have a form that is lower by 0.2 to about 2 eV, so such a step can be far too slow. A larger ligand breaks down only by the one or two routes that a rough search with the learned potential PET-MAD found easiest, and takes H in one order. That choice matters: for one Ru precursor, adding other cycles' carbon fragments cut the growth 7 to 600 times, and the precursor's own deposition thousands of times.", "rates": "Harmonic transition-state theory, on the adsorbates' own modes less a saddle's lowest, with those under 50 cm⁻¹ raised to that, and ideal gases with their full entropy. There's no tunnelling, and equivalent paths count once. Diffusion and a molecule's landing in its adsorbed state are assumed to have no barrier. An atom joins or leaves a solid, with no barrier, as a bare adatom. On a flat face a lone one usually lies well above the solid, so the last ligand may leave more easily at a real step or island. A metal atom can also do so with one of the face's O, as at a kink, and in a further run with one halogen. Either can give etching, which may or may not be real. Where DFT's layers of a compound film's own elements, or of Al or Zn, gather into islands, atoms also pass straight between those and the solids, which can speed etching as well as growth, though a step's values are a lone adatom's. Other atoms first have to leave theirs.", "simulation": "Our own mean-field rate equations, with 15 sites a nm² and nothing fitted to measurements, ran from the clean face for up to 100 cycles. Residues can go on building up for thousands, so even a growth that isn't marked as still changing may later fall, or stop. By-products never return, one with a metal, Si or B but no C or H leaves no faster than its vapour pressure in that functional allows (where it isn't also a reactant, and the calculated solids and 100 Pa of O2 can make it up; RPBE's is often many powers of ten above the others', and can give false etching), and the face keeps its structure. In a cycle, residues stay on top and block the face, and a solid that their chemical potentials favour is only noted. The precursor was also run by itself, on the steps that all its cycles on this face share, and once more with its metal's carbides, nitrides, oxides and phosphides free to grow and one atomic layer of the film within reach. Any carbon of its own can also become graphite, with no barrier, in a third such run, and in no other. In those three its own O, and its N except on a nitride, are crowded as its other fragments are. No other solid has a surface of its own, so the model can miss the growth of an oxide that ends a real window. The cycles ended sooner only where they repeated exactly, or were very slow to integrate. Any others are marked as still changing if their deposit varied by over 5% plus 0.005 atoms a nm² in the last 30, unless they swing. A swing's mean can depend on the time steps. Bare foreign adatoms that are under 1e-20 a site name no solid, unless the face also holds islands of them, or bare carbon chains.", "crowding": "A fragment's binding weakens as in DFT's layers of it, or of one with the same two or more atoms other than H, and steeply beyond the densest, which a small cell can make too sharp for a large ligand. Any other, and NH3, is raised by the layer's spreading pressure times its van der Waals footprint, and if it's volatile by at most its binding. Any attraction in DFT's layers is left out, unless single atoms gather into islands. A gas with a calculated vapour pressure counts as volatile above 1e-4 Pa, a sharp switch that can itself start or stop the growth. Only this cycle's own layers lend their curves, so another cycle on this face may crowd the same fragment differently. A molecule that may lie on top of the layer takes almost no room, so one that evaporates slowly can pile up past a layer. A metal complex's saddle is raised as its reactants are, and any other by the mean of its two sides. There are no hydrogen bonds between unlike species, so NH3 and H2O are hindered too much. In 5678 of our rev-vdW-DF2 calculations of a fragment or a saddle in a layer of another, made after this rule was chosen, the mean rise was 0.52 eV, and 0.80 eV by this rule, whose mean error was 0.50 eV (77% of the rises' mean size). 40% of those layers were of O, CO, Cl or F, and 75% on pure metals. A full layer can jam, since a step's products need their whole size in it, which can give a false lack of growth. Growth can be very sensitive to those sizes: making one residue 7% smaller cut one cycle's a hundredfold, and giving fragments that differ only in H their own sizes, in place of one, moved some onsets by over 200 K, in several functionals alike. The model also assumes that H crowds only H, that bare metal atoms crowd only each other, that a co-reactant's own O, N, halogen, Si, B, Al or Zn species crowd only each other (but for O beside a halide or oxide precursor), and that all the rest crowd each other. In DFT's layers those groups do crowd each other. The assumption stands in for a real layer's defects and for reactions on top of it, so the groups' amounts can add up to more than a real face holds. One further run has a single group. Where a layer was calculated in two cells, and its lone fragment binds more strongly in the wider one than in the narrower, that gain is left out, as is any smaller repulsion."}, "checks_against_measurements": ["This model missed our pass mark against published processes (70% of each outcome right, and temperatures within 50 K, better than guessing their median and 75% in order). So did an earlier version, whose cases guided its changes. It ran at its own doses, on flat faces, and is fitted to no case, but wasn't built blind to any. Growth counted, self-limited or not, at any temperature that the paper tried, unless one foreign solid stayed favoured. The figures are rev-vdW-DF2's. Its new cases are too few for a pass. Of 6 processes that grew the metal, it grew it in 3, but all of those are just old cases with one more dose. In 6 that grew an oxide or a nitride, it grew no metal, but nothing else either. For 7 precursors, its temperatures of decomposition were a mean 219 K from the published ones (42% of the absolute temperature; +162 K with its sign), or 120 K (23%; +40 K) if their carbon can become graphite, against 85 K for guessing their median. Many of the published ones are only upper bounds, and one is disputed. On the old cases, which are no test of the changes, it grew the metal in 19 of the 24 that did (RPBE in 4, and rev-vdW-DF2 in 2 if every adsorbate crowds every other), and wrongly in 3 of the 11 that didn't. It was off by 78 K (16%; +58 K) in 18 lowest reported temperatures of growth, against 47 K for guessing, and by 267 K (50%; +255 K) in 8 of decomposition, or 126 K (24%; +37 K) with graphite, against 86 K. Temperatures outside 50 to 650 °C count as those ends, and without graphite 9 of the 15 precursors didn't decompose below 650 °C. Most of the processes that grew the metal burn the ligands of Ru, Rh or Ir, and none confirms the model's growth from a chloride, or of a silicide or an aluminide.", "Against the tabulated enthalpies of 26 whole reactions of 12 precursors (halides, carbonyls and RuO₄), for each molecule of precursor, the mean absolute error was 1.57 eV (47% of the mean size) in rev-vdW-DF2, 1.59 (47%) in r²SCAN+rVV10, 1.94 (57%) in optB88-vdW and 1.76 (52%) in RPBE. Every one was too far uphill in every method, so the methods' spread doesn't show this error. VASP repeated three of them in all but RPBE, and was a further 0.05 to 0.36 eV uphill (2% to 13% of the error). In rev-vdW-DF2, 93 differences between them of over 0.3 eV (5.1 on average) were 15% off, and 95% had the right sign. So rev-vdW-DF2 missed our pass mark (0.5 eV and 15%). For 3 that burn two precursors' ligands, the mean absolute error was 5.53 eV (8.9% of the mean size) in rev-vdW-DF2, 4.46 (7.1%) in r²SCAN+rVV10, 5.67 (9.1%) in optB88-vdW and 4.88 (7.8%) in RPBE. So rev-vdW-DF2 missed our pass mark (the same).", "Against 15 barriers of small molecules on Ru, Rh, Ir and NiAl, derived from measurements (three are those of functionals that match molecular beams, one of them RPBE), the mean absolute error was 0.41 eV (46% of the mean size) in rev-vdW-DF2, 0.50 (55%) in r²SCAN+rVV10, 0.35 (39%) in optB88-vdW and 0.16 (18%) in RPBE. On average rev-vdW-DF2 put the 7 from the gas 0.56 eV (77%) too low, the 5 splittings on the surface 0.29 eV (31%) too low and the 3 recombinations 0.28 eV (22%) too high. In rev-vdW-DF2, 29 differences between them of over 0.2 eV (0.87 on average) were 58% off, and 86% had the right sign. So rev-vdW-DF2 missed our pass mark (0.2 eV and 25%, with differences under 50% off and 85% right in sign). RPBE met it. Trends between faces are barely tested. No measured case had a halogen, a precursor or a large ligand, or was on Mo or a silicide.", "Against 9 binding energies of H, O and small molecules on Ru, Rh and Ir, derived from measurements, the mean absolute error was 0.33 eV (29% of the mean size) in rev-vdW-DF2, 0.49 (43%) in r²SCAN+rVV10, 0.33 (29%) in optB88-vdW and 0.29 (25%) in RPBE. In rev-vdW-DF2, all of them were too strong. RPBE's error is mostly that of NH₃ and two alkanes, which it binds too weakly or not at all. In rev-vdW-DF2, 7 differences between them of over 0.2 eV (0.61 on average) were 25% off, and 100% had the right sign. So rev-vdW-DF2 missed our pass mark (0.2 eV and 25%, with differences under 50% off and 85% right in sign). Trends between faces are barely tested. No measured case had a halogen, a precursor or a large ligand, or was on Mo or a compound."], "this_network": {"fragments": 59, "steps": {"with a saddle": 86, "with no saddle on their lowest proposed path": 3, "with an estimated top": 3, "left out for want of a value": 1}, "layers": 12, "left_out": ["MoH2Cp2* + H* → MoHCp2* + H2*"]}, "how_steps_are_given": "Each functional's list is the reaction energy and the barrier (electronic, in eV), and log10 of the rate constant per second at 200, 300 and 400 °C. All are for the bare face, and count from reactants that lie apart, so crowding changes them. A rate is the constant times each reactant's coverage, and a landing's is for one site at its dose's pressure. The bonds and the prefactor are rev-vdW-DF2's, and the prefactor goes with the electronic barrier at 300 °C. The lists of fastest steps rank only scissions, chosen transfers and desorption, and not additions or most other reverse steps, which may be faster.", "cycle": {"simulation": "rev-vdW-DF2's at 400 °C", "outcome": "no growth of Mo, with solid C favoured", "route": "A closed route for one unit of film, which doesn't run at any useful rate. It's pieced together from the commonest steps in any of that simulation's cycles, with a preference for taking up a co-reactant and for ordinary by-products.", "net": {"reaction": "MoH2Cp2(g) + 7 CH3OH(g) → Mo(s) + 7 CO(g) + 10 CH4(g)", "electronic energy, and free energy at 200, 300 and 400 °C with each gas at 1 bar, in eV": {"rev-vdW-DF2": [-0.75, -7.6, -8.86, -10.1], "r²SCAN+rVV10": [-0.63, -7.49, -8.74, -9.98], "optB88-vdW": [-1.41, -8.27, -9.52, -10.76], "RPBE": [-3.1, -9.96, -11.22, -12.45]}, "agreement": "The functionals agree on the sign at 300 °C, where they differ by up to 2.48 eV, or 26% of its mean size.", "by_other_methods": {"about": "Enthalpy at 298 K, partly from measurement. The gases and the solid's free atoms are in each method, in Gaussians, with rev-vdW-DF2's vibrations. The atoms condense by their elements' measured enthalpies of sublimation (CRC Handbook, 2000), and a compound forms from its elements in rev-vdW-DF2. It has no spin–orbit coupling, whose lowering of a heavy atom would put deposition further downhill. No rate or simulation uses it. Against the tabulated enthalpies of 12 reductions of gaseous halides and oxides by H₂, the mean absolute error was 0.46 eV (20% of the mean size) in ωB97M-V, 0.55 (23%) in ωB97M(2) and 0.35 (15%) in CCSD(T). So ωB97M-V missed our pass mark (0.5 eV and 15%). On the 26 reactions by which the slabs' methods were checked, the mean absolute error was 0.72 eV (21% of the mean size) in ωB97M-V, 0.85 (25%) in ωB97M(2) and 0.32 (9.4%) in CCSD(T). On the 3 that burn ligands, the mean absolute error was 1.68 eV (2.7% of the mean size) in ωB97M-V, 1.68 (2.7%) in ωB97M(2) and 0.32 (2.1%) in CCSD(T) (on the 1 that gave a value). No scored case had Rh or Ir.", "enthalpy_at_25_°C_eV": {"CCSD(T)": -4.12, "ωB97M-V": -4.13, "ωB97M(2)": -3.87}}}, "doses": [{"dose": "MoH2Cp2", "sum": "MoH2Cp2(g) → Mo(s) + 5 C2* + 12 H*", "steps": [{"step": "MoH2Cp2(g) → MoH2Cp2*", "rev-vdW-DF2": [-4.55, 0.0, 3.7, 3.7, 3.7], "r²SCAN+rVV10": [-5.07, 0.0, 3.7, 3.7, 3.7], "optB88-vdW": [-4.32, 0.0, 3.7, 3.7, 3.7], "RPBE": [-2.2, 0.0, 3.7, 3.7, 3.7]}, {"step": "MoH2Cp2* → MoH2(Cp)* + (Cp)*", "rev-vdW-DF2": [-1.69, 0.01, 12.4, 12.5, 12.5], "r²SCAN+rVV10": [-1.85, 0.0, 12.5, 12.6, 12.6], "optB88-vdW": [-1.55, 0.0, 12.8, 12.8, 12.7], "RPBE": [-1.5, 0.0, 13.0, 13.0, 12.9], "bonds_at_the_saddle": "Mo–C 2.85 Å", "log10_prefactor": 12.6}, {"step": "MoH2(Cp)* → MoH(Cp)* + H*", "rev-vdW-DF2": [-0.13, 0.26, 10.7, 11.1, 11.5], "r²SCAN+rVV10": [-0.17, 0.28, 10.4, 10.9, 11.3], "optB88-vdW": [-0.17, 0.26, 10.6, 11.1, 11.4], "RPBE": [-0.21, 0.26, 10.6, 11.1, 11.4], "bonds_at_the_saddle": "Mo–H 3.14 Å", "log10_prefactor": 13.4}, {"step": "MoH(Cp)* → Mo(Cp)* + H*", "rev-vdW-DF2": [-0.07, 0.18, 12.0, 12.2, 12.4], "r²SCAN+rVV10": [-0.07, 0.18, 11.9, 12.2, 12.4], "optB88-vdW": [-0.09, 0.18, 12.0, 12.2, 12.4], "RPBE": [-0.11, 0.16, 12.2, 12.4, 12.6], "bonds_at_the_saddle": "Mo–H 2.37 Å", "log10_prefactor": 13.8}, {"step": "Mo(Cp)* → Mo(cyclo[CCHCHCHCH])* + H*", "rev-vdW-DF2": [-0.52, 0.48, 9.5, 10.2, 10.7], "r²SCAN+rVV10": [-0.58, 0.54, 8.8, 9.7, 10.2], "optB88-vdW": [-0.55, 0.51, 9.2, 9.9, 10.5], "RPBE": [-0.54, 0.54, 8.9, 9.7, 10.3], "bonds_at_the_saddle": "C–H 1.61 Å", "log10_prefactor": 14.4}, {"step": "Mo(cyclo[CCHCHCHCH])* → Mo* + cyclo[CCHCHCHCH]*", "rev-vdW-DF2": [0.09, 0.52, 6.5, 7.6, 8.4], "r²SCAN+rVV10": [0.08, 0.54, 6.3, 7.5, 8.3], "optB88-vdW": [-0.08, 0.36, 8.2, 9.0, 9.6], "RPBE": [-0.39, 0.11, 10.9, 11.3, 11.5], "bonds_at_the_saddle": "Mo–C 2.69 Å", "log10_prefactor": 12.2}, {"step": "(Cp)* → cyclo[CCHCHCHCH]* + H*", "rev-vdW-DF2": [-0.28, 0.66, 6.9, 8.0, 8.7], "r²SCAN+rVV10": [-0.35, 0.7, 6.6, 7.7, 8.4], "optB88-vdW": [-0.29, 0.69, 6.7, 7.7, 8.5], "RPBE": [-0.28, 0.68, 6.7, 7.8, 8.6], "bonds_at_the_saddle": "C–H 1.63 Å", "log10_prefactor": 13.8}, {"step": "cyclo[CCHCHCHCH]* → CHCHCHCHC*", "times": "2", "rev-vdW-DF2": [-0.5, 1.06, 3.4, 5.1, 6.3], "r²SCAN+rVV10": [-0.57, 1.11, 2.9, 4.7, 6.0], "optB88-vdW": [-0.32, 1.24, 1.4, 3.5, 4.9], "RPBE": [0.07, 1.59, -2.3, 0.4, 2.3], "bonds_at_the_saddle": "C–C 1.92 Å", "log10_prefactor": 14.4}, {"step": "CHCHCHCHC* → CHCHC* + C2H2*", "times": "2", "rev-vdW-DF2": [-0.55, 0.79, 5.2, 6.6, 7.6], "r²SCAN+rVV10": [-0.65, 0.81, 5.0, 6.4, 7.4], "optB88-vdW": [-0.61, 0.78, 5.3, 6.7, 7.6], "RPBE": [-0.88, 0.73, 5.9, 7.2, 8.1], "bonds_at_the_saddle": "C–C 1.94 Å", "log10_prefactor": 13.6}, {"step": "CHCHC* → CHC* + CH*", "times": "2", "rev-vdW-DF2": [-0.34, 0.89, 4.5, 6.1, 7.2], "r²SCAN+rVV10": [-0.42, 0.95, 3.9, 5.5, 6.7], "optB88-vdW": [-0.24, 1.05, 2.9, 4.7, 6.0], "RPBE": [-0.14, 1.14, 2.0, 3.9, 5.4], "bonds_at_the_saddle": "C–C 1.87 Å", "log10_prefactor": 13.9}, {"step": "C2H2* → CHC* + H*", "times": "2", "rev-vdW-DF2": [-0.31, 0.71, 7.3, 8.4, 9.2], "r²SCAN+rVV10": [-0.37, 0.75, 6.9, 8.1, 8.9], "optB88-vdW": [-0.28, 0.79, 6.4, 7.7, 8.6], "RPBE": [-0.19, 0.89, 5.4, 6.8, 7.9], "bonds_at_the_saddle": "C–H 1.55 Å", "log10_prefactor": 14.6}, {"step": "CHC* → C2* + H*", "times": "4", "rev-vdW-DF2": [-0.21, 0.73, 6.6, 7.7, 8.6], "r²SCAN+rVV10": [-0.31, 0.73, 6.5, 7.7, 8.5], "optB88-vdW": [-0.24, 0.76, 6.2, 7.4, 8.3], "RPBE": [-0.24, 0.77, 6.1, 7.3, 8.2], "bonds_at_the_saddle": "C–H 1.43 Å", "log10_prefactor": 14.1}, {"step": "CH* → C* + H*", "times": "2", "rev-vdW-DF2": [-0.18, 0.76, 6.0, 7.2, 8.1], "r²SCAN+rVV10": [-0.26, 0.78, 5.8, 7.1, 8.0], "optB88-vdW": [-0.19, 0.8, 5.6, 6.9, 7.9], "RPBE": [-0.2, 0.76, 6.0, 7.2, 8.1], "bonds_at_the_saddle": "C–H 1.55 Å", "log10_prefactor": 13.9}, {"step": "2 C* → C2*", "rev-vdW-DF2": [-0.3, 1.32, -0.6, 1.9, 3.6], "r²SCAN+rVV10": [-0.34, 1.4, -1.5, 1.1, 3.0], "optB88-vdW": [-0.32, 1.34, -0.8, 1.7, 3.5], "RPBE": [-0.36, 1.28, -0.1, 2.2, 3.9], "bonds_at_the_saddle": "C–C 1.97 Å", "log10_prefactor": 13.5}, {"step": "Mo* → Mo(s)", "reaction_energy_eV": {"rev-vdW-DF2": -0.52, "r²SCAN+rVV10": -0.58, "optB88-vdW": -0.5, "RPBE": -0.5}}]}, {"dose": "CH3OH", "sum": "7 CH3OH(g) + 5 C2* + 12 H* → 7 CO(g) + 10 CH4(g)", "steps": [{"step": "CH3OH(g) → CH3OH*", "times": "7", "rev-vdW-DF2": [-1.04, 0.0, 5.2, 5.1, 5.1], "r²SCAN+rVV10": [-1.2, 0.0, 5.2, 5.1, 5.1], "optB88-vdW": [-1.05, 0.0, 5.2, 5.1, 5.1], "RPBE": [-0.45, 0.0, 5.2, 5.1, 5.1]}, {"step": "CH3OH* → CH3* + OH*", "times": "7", "rev-vdW-DF2": [-2.3, 0.79, 6.3, 7.7, 8.6], "r²SCAN+rVV10": [-2.55, 0.77, 6.6, 7.8, 8.8], "optB88-vdW": [-2.31, 0.72, 7.0, 8.2, 9.1], "RPBE": [-2.26, 0.74, 6.8, 8.1, 9.0], "bonds_at_the_saddle": "C–O 2.04 Å", "log10_prefactor": 14.6}, {"step": "C2* → 2 C*", "times": "5", "rev-vdW-DF2": [0.3, 1.63, -3.6, -0.7, 1.4], "r²SCAN+rVV10": [0.34, 1.74, -4.8, -1.6, 0.6], "optB88-vdW": [0.32, 1.66, -3.9, -0.9, 1.2], "RPBE": [0.36, 1.64, -3.7, -0.7, 1.4], "bonds_at_the_saddle": "C–C 1.97 Å", "log10_prefactor": 13.6}, {"step": "OH* → H* + O*", "times": "7", "rev-vdW-DF2": [-0.78, 0.82, 5.7, 7.0, 7.9], "r²SCAN+rVV10": [-0.85, 0.89, 4.9, 6.3, 7.3], "optB88-vdW": [-0.78, 0.89, 5.0, 6.4, 7.3], "RPBE": [-0.66, 1.02, 3.6, 5.2, 6.3], "bonds_at_the_saddle": "O–H 1.29 Å", "log10_prefactor": 14.1}, {"step": "C* + H* → CH*", "times": "3", "rev-vdW-DF2": [0.18, 0.94, 3.4, 5.2, 6.4], "r²SCAN+rVV10": [0.26, 1.04, 2.5, 4.4, 5.7], "optB88-vdW": [0.19, 0.99, 3.0, 4.8, 6.1], "RPBE": [0.2, 0.96, 3.2, 5.0, 6.2], "bonds_at_the_saddle": "C–H 1.55 Å", "log10_prefactor": 13.5}, {"step": "CH* + H* → CH2*", "times": "3", "rev-vdW-DF2": [0.69, 1.02, 2.3, 4.2, 5.5], "r²SCAN+rVV10": [0.7, 1.11, 1.3, 3.4, 4.8], "optB88-vdW": [0.67, 1.08, 1.6, 3.6, 5.0], "RPBE": [0.59, 1.07, 1.8, 3.8, 5.1], "bonds_at_the_saddle": "C–H 1.46 Å", "log10_prefactor": 13.1}, {"step": "CH2* + H* → CH3*", "times": "3", "rev-vdW-DF2": [0.08, 0.79, 4.4, 5.8, 6.9], "r²SCAN+rVV10": [0.16, 0.91, 3.1, 4.8, 6.0], "optB88-vdW": [0.02, 0.84, 3.8, 5.3, 6.5], "RPBE": [-0.04, 0.9, 3.2, 4.8, 6.0], "bonds_at_the_saddle": "C–H 1.53 Å", "log10_prefactor": 12.7}, {"step": "CH3* + H* → CH4*", "times": "10", "rev-vdW-DF2": [0.89, 1.42, -2.2, 0.5, 2.3], "r²SCAN+rVV10": [1.04, 1.53, -3.4, -0.5, 1.5], "optB88-vdW": [0.86, 1.47, -2.8, 0.0, 1.9], "RPBE": [0.77, 1.44, -2.4, 0.3, 2.2], "bonds_at_the_saddle": "C–H 1.43 Å", "log10_prefactor": 12.9}, {"step": "CH4* → CH4(g)", "times": "10", "rev-vdW-DF2": [0.23, 0.23, 11.7, 12.0, 12.2], "r²SCAN+rVV10": [0.34, 0.34, 10.6, 11.1, 11.4], "optB88-vdW": [0.25, 0.25, 11.6, 11.9, 12.1], "RPBE": [-0.11, 0.0, 13.0, 13.1, 13.1], "log10_prefactor": 14.1}, {"step": "C* + O* → CO*", "times": "7", "rev-vdW-DF2": [1.35, 1.9, -6.9, -3.4, -0.9], "r²SCAN+rVV10": [1.5, 2.06, -8.6, -4.8, -2.1], "optB88-vdW": [1.36, 1.9, -6.9, -3.4, -0.9], "RPBE": [1.21, 1.83, -6.2, -2.8, -0.4], "bonds_at_the_saddle": "C–O 1.81 Å", "log10_prefactor": 13.3}, {"step": "CO* → CO(g)", "times": "7", "rev-vdW-DF2": [2.23, 2.23, -7.3, -3.2, -0.4], "r²SCAN+rVV10": [2.42, 2.42, -9.3, -4.9, -1.8], "optB88-vdW": [2.12, 2.12, -6.1, -2.3, 0.4], "RPBE": [1.59, 1.59, -0.5, 2.4, 4.4], "log10_prefactor": 16.4}]}]}, "competing_reactions": {"fastest_steps_of_each_reactant_and_ligand": {"MoH2Cp2*": [{"step": "MoH2Cp2* → MoHCp2* + H*", "rev-vdW-DF2": [-1.11, 0.08, 12.9, 12.9, 12.9], "r²SCAN+rVV10": [-1.23, 0.06, 13.0, 13.0, 13.0], "optB88-vdW": [-1.01, 0.16, 11.9, 12.1, 12.2], "RPBE": [-0.83, 0.1, 12.6, 12.6, 12.7], "bonds_at_the_saddle": "Mo–H 2.17 Å", "log10_prefactor": 13.5}, {"step": "MoH2Cp2* → MoH2(Cp)* + (Cp)*", "values": "as above"}, {"step": "MoH2Cp2* → MoH2(cyclo[CCHCHCHCH])(Cp)* + H*", "rev-vdW-DF2": [-1.48, 0.39, 9.5, 9.9, 10.2], "r²SCAN+rVV10": [-1.65, 0.44, 9.0, 9.5, 9.8], "optB88-vdW": [-1.28, 0.57, 7.5, 8.3, 8.8], "RPBE": [-0.88, 0.81, 5.0, 6.2, 7.0], "bonds_at_the_saddle": "C–H 1.58 Å", "log10_prefactor": 13.3}, {"step": "MoH2Cp2* → MoH2Cp2(g)", "rev-vdW-DF2": [4.55, 4.55, -32.3, -23.6, -17.6], "r²SCAN+rVV10": [5.07, 5.07, -37.7, -28.1, -21.4], "optB88-vdW": [4.32, 4.32, -29.7, -21.5, -15.8], "RPBE": [2.2, 2.2, -7.2, -2.9, 0.0], "log10_prefactor": 16.4}], "CH3OH*": [{"step": "CH3OH* → CH3O* + H*", "rev-vdW-DF2": [-1.73, 0.3, 11.7, 11.9, 12.1], "r²SCAN+rVV10": [-1.87, 0.37, 11.0, 11.3, 11.6], "optB88-vdW": [-1.78, 0.32, 11.5, 11.8, 12.0], "RPBE": [-1.7, 0.43, 10.3, 10.8, 11.2], "bonds_at_the_saddle": "O–H 1.30 Å", "log10_prefactor": 14.6}, {"step": "CH3OH* → CH3* + OH*", "values": "as above"}, {"step": "CH3OH* → CH2OH* + H*", "rev-vdW-DF2": [-0.6, 0.67, 6.7, 7.6, 8.3], "r²SCAN+rVV10": [-0.74, 0.69, 6.4, 7.4, 8.1], "optB88-vdW": [-0.57, 0.75, 5.8, 6.9, 7.7], "RPBE": [-0.54, 0.83, 4.9, 6.1, 7.0], "bonds_at_the_saddle": "C–H 1.49 Å", "log10_prefactor": 13.5}, {"step": "CH3OH* → CH3OH(g)", "rev-vdW-DF2": [1.04, 1.04, 5.8, 7.6, 8.8], "r²SCAN+rVV10": [1.2, 1.2, 4.1, 6.2, 7.6], "optB88-vdW": [1.05, 1.05, 5.7, 7.5, 8.7], "RPBE": [0.45, 0.45, 12.0, 12.7, 13.1], "log10_prefactor": 16.7}], "(Cp)*": [{"step": "(Cp)* → cyclo[CCHCHCHCH]* + H*", "values": "as above"}]}, "the_precursor_alone": {"about": "One dose and purge of the precursor on the clean face at 400 °C, in rev-vdW-DF2's simulation.", "gases_given_off_less_taken_up_per_nm2": {"H2(g)": 7.7, "MoH2Cp2(g)": -1.3}, "left_on_each_nm2": {"C2*": 5.4, "C*": 2.0}, "one_of_its_routes": "MoH2Cp2(g) → Mo(s) + 6 H2(g) + 4 C2* + 2 C*", "steps": [{"step": "MoH2Cp2(g) → MoH2Cp2*", "values": "as above"}, {"step": "MoH2Cp2* → MoHCp2* + H*", "values": "as above"}, {"step": "MoHCp2* → MoCp2* + H*", "rev-vdW-DF2": [-0.3, 0.05, 12.5, 12.5, 12.6], "r²SCAN+rVV10": [-0.4, 0.05, 12.5, 12.5, 12.6], "optB88-vdW": [-0.3, 0.04, 12.6, 12.6, 12.6], "RPBE": [-0.33, 0.03, 12.6, 12.6, 12.7], "bonds_at_the_saddle": "Mo–H 2.43 Å", "log10_prefactor": 12.9}, {"step": "MoCp2* → Mo(Cp)* + (Cp)*", "rev-vdW-DF2": [-0.48, 0.27, 10.6, 11.0, 11.3], "r²SCAN+rVV10": [-0.46, 0.29, 10.4, 10.8, 11.2], "optB88-vdW": [-0.51, 0.29, 10.3, 10.8, 11.1], "RPBE": [-0.66, 0.31, 10.2, 10.7, 11.0], "bonds_at_the_saddle": "Mo–C 3.16 Å", "log10_prefactor": 13.4}, {"step": "Mo(Cp)* → Mo(cyclo[CCHCHCHCH])* + H*", "values": "as above"}, {"step": "Mo(cyclo[CCHCHCHCH])* → Mo* + cyclo[CCHCHCHCH]*", "values": "as above"}, {"step": "(Cp)* → cyclo[CCHCHCHCH]* + H*", "values": "as above"}, {"step": "cyclo[CCHCHCHCH]* → CHCHCHCHC*", "times": "2", "values": "as above"}, {"step": "CHCHCHCHC* → CHCHC* + C2H2*", "times": "2", "values": "as above"}, {"step": "CHCHC* → CHC* + CH*", "times": "2", "values": "as above"}, {"step": "C2H2* → CHC* + H*", "times": "2", "values": "as above"}, {"step": "CHC* → C2* + H*", "times": "4", "values": "as above"}, {"step": "CH* → C* + H*", "times": "2", "values": "as above"}, {"step": "2 H* → H2*", "times": "6", "rev-vdW-DF2": [1.09, 1.13, 1.6, 3.8, 5.3], "r²SCAN+rVV10": [1.22, 1.23, 0.1, 2.6, 4.3], "optB88-vdW": [1.1, 1.15, 1.4, 3.6, 5.1], "RPBE": [1.1, 1.13, 1.5, 3.7, 5.2], "bonds_at_the_saddle": "H–H 1.11 Å", "log10_prefactor": 13.7}, {"step": "H2* → H2(g)", "times": "6", "rev-vdW-DF2": [0.44, 0.44, 10.3, 11.0, 11.5], "r²SCAN+rVV10": [0.57, 0.57, 8.9, 9.9, 10.5], "optB88-vdW": [0.41, 0.41, 10.6, 11.3, 11.8], "RPBE": [0.27, 0.27, 12.1, 12.5, 12.8], "log10_prefactor": 14.9}, {"step": "Mo* → Mo(s)", "values": "as above"}]}, "by_thermodynamics": {"about": "Each reactant's most favourable overall reaction by itself or with the film, whatever its rate, among the calculated solids and this network's gases, by rev-vdW-DF2's free energy at 300 °C.", "MoH2Cp2": {"reaction": "19 Mo(s) + MoH2Cp2(g) → 10 Mo2C(s) + 6 H2(g)", "electronic energy, and free energy at 200, 300 and 400 °C with each gas at 1 bar, in eV": {"rev-vdW-DF2": [-7.08, -11.15, -11.71, -12.3], "r²SCAN+rVV10": [-6.01, -10.07, -10.64, -11.23], "optB88-vdW": [-6.64, -10.7, -11.27, -11.86], "RPBE": [-4.25, -8.32, -8.88, -9.47]}, "agreement": "The functionals agree on the sign at 300 °C, where they differ by up to 2.83 eV, or 27% of its mean size."}, "CH3OH": {"reaction": "5/2 Mo(s) + CH3OH(g) → Mo2C(s) + 1/2 MoO2(s) + 2 H2(g)", "electronic energy, and free energy at 200, 300 and 400 °C with each gas at 1 bar, in eV": {"rev-vdW-DF2": [-1.41, -2.13, -2.19, -2.26], "r²SCAN+rVV10": [-1.32, -2.03, -2.09, -2.16], "optB88-vdW": [-1.53, -2.25, -2.31, -2.38], "RPBE": [-0.63, -1.35, -1.41, -1.48]}, "agreement": "The functionals agree on the sign at 300 °C, where they differ by up to 0.90 eV, or 45% of its mean size."}}, "decomposition_in_the_gas": {"method": "Single points in Gaussian bases in our DFT code, on PBE0-D3(BJ) structures, for the single steps that a search with the learned potential OrbMol-v2 found likeliest. Saddles have transition-state theory's rates, and bonds that break without one a ceiling, from rejoining at every collision. The rates are for 10 Pa of the vapour in 100 Pa of N2, and are forward ones alone, so less is lost where the products rejoin. Surfaces, chains and routes of several steps aren't counted, and can be far faster. Against 5 measured rates of silanes' and aluminium alkyls' eliminations at high pressure, the rates were off by a mean factor of 18.1 in ωB97M-V, 19.8 in PBE0-D3(BJ) and 86.0 in r²SCAN-D4. As free-energy barriers, in ωB97M-V, 8 differences between them of over 0.2 eV (0.68 on average) were 29% off, and 100% had the right sign. So ωB97M-V missed our pass mark (tenfold, with differences under 50% off and 85% right in sign). No transition metal's rate was checked, nor the slowing at low pressure. These rates aren't in the simulation.", "MoH2Cp2": {"fastest_at_400_°C": "MoH2Cp2 → MoCp2 + H2", "doubts": ["Some of these results are doubtful; see the notes after them."], "log10 of a ceiling on the calculated channels' forward rate per second at 200, 300 and 400 °C": {"ωB97M-V": [-1.3, 1.6, 3.7], "PBE0-D3(BJ)": [-1.9, 1.2, 3.3], "r²SCAN-D4": [-2.4, 0.8, 3.0], "ωB97M(2)": [-4.0, -0.6, 1.8]}, "notes_on_the_results": {"doubts": ["The fastest channel, MoH2Cp2 → MoCp2 + H2, needs a change of spin, so its real rate may be lower by many powers of ten.", "CCSD(T)'s barrier of MoH2Cp2 → MoCp2 + H2 isn't given, as its restricted orbitals can't hold opposed spins."]}}, "CH3OH": {"fastest_at_400_°C": "CH3OH → CH3 + OH", "log10 of a ceiling on the calculated channels' forward rate per second at 200, 300 and 400 °C": {"ωB97M-V": [-27.2, -20.1, -15.0], "PBE0-D3(BJ)": [-26.3, -19.3, -14.4], "r²SCAN-D4": [-24.5, -17.9, -13.2], "ωB97M(2)": [-27.5, -20.3, -15.2], "CCSD(T)": [-26.8, -19.7, -14.8]}}}}, "simulated_growth": {"about": "Simulated every 25 °C. Growth is the metal's atoms a nm² in the last cycle, and counts from 0.15. It's unlimited, as in chemical vapour deposition, if it's over 30 or if a dose of the precursor by itself still deposits over a quarter as much after 200 to 1,900 s of it, on the shared steps, which lack any traps or routes that this cycle's add. That deposit may then still be changing, by tenfold or more. What one reactant deposits otherwise is named at about that share, and etching is a net loss of the metal. Such rates assume an endless supply of gas. Self-limited growth needn't be saturated, since the cycle may clear the residues that stop a reactant by itself. A window is where growth is self-limited, the metal's share of the deposit is within 9 at.% of the film's, the precursor doesn't go on depositing with its residues, and no foreign solid is named. One is named only if it's favoured at the end of every dose (in unlimited growth, of the precursor's), among the elements and the incomplete set of compounds, nearly all binary, that were calculated. The face also has to hold over one atom a nm² of each of its foreign elements, even if only in whole ligands, so a solid may be favoured within a window too. Of several, the one that gains most for each of its atoms is named, though another may be more stable. All four functionals put every checked deposition from a halide, a carbonyl or RuO4 too far uphill, by about half of its enthalpy's mean size, so a lack of growth, or etching, may be false even where they agree.", "doubt": "In the model all sites are alike, and each fragment and top has the best place that was found, so on this face every site can act as the step's edge, and the terraces have no paths of their own. As the precursor lands, a ligand already lets go of much of its hold on the metal, so its binding includes that, and its first barriers aren't those of the whole molecule. Whether a search finds such a form is partly chance, and can make similar precursors' binding differ by over 2 eV. The precursor's carbon has no sink in the model's main runs, so any that stays shuts the face, and limits the growth by assumption. A lack of deposition by the precursor alone, or a window's upper end, is therefore no sign that it's stable. In the other limit, if its carbon can also become graphite with no barrier, which may be too easy, the precursor alone first goes on depositing at 150 °C in rev-vdW-DF2. Only bare C atoms and chains become graphite, so any other fragments can jam the face, and delay that by over 100 K.", "rev-vdW-DF2": {"outcomes": {"50 to 650 °C": "no growth of Mo, with solid C favoured"}, "°C": [100, 150, 200, 250, 300, 350, 400], "Mo in a cycle": [0, 0, 0, 0, 0, 0, 0], "Mo from the precursor alone, with no sink for its carbon": [0, 0, 0, 0, 0, 0, 0], "Mo from the precursor alone, if its residues can form solids, and its carbon graphite, with no barrier": [0, 3.0, 3.3, 12, 180, 140000, 130000], "C left in broken ligands by its first dose": [15, 16, 16, 16, 15, 13, 13], "at_400_°C_where_the_cycles_give_no_growth": {"left_on_each_nm2": {"C2*": 8.4, "O*": 4.3, "C*": 0.13}}}, "r²SCAN+rVV10": {"outcomes": {"50 to 650 °C": "no growth of Mo, with solid C favoured"}, "°C": [100, 150, 200, 250, 300, 350, 400], "Mo in a cycle": [0, 0, 0, 0, 0, 0, 0], "Mo from the precursor alone, with no sink for its carbon": [0, 0, 0, 0, 0, 0, 0], "Mo from the precursor alone, if its residues can form solids, and its carbon graphite, with no barrier": [0, 0, 3.0, 3.3, 10, 110, 1100], "C left in broken ligands by its first dose": [15, 16, 16, 16, 15, 14, 13], "at_400_°C_where_the_cycles_give_no_growth": {"left_on_each_nm2": {"C2*": 8.6, "O*": 4.1}}}, "optB88-vdW": {"outcomes": {"50 to 650 °C": "no growth of Mo, with solid C favoured"}, "°C": [100, 150, 200, 250, 300, 350, 400], "Mo in a cycle": [0, 0, 0, 0, 0, 0, 0], "Mo from the precursor alone, with no sink for its carbon": [0.021, 0, 0, 0, 0, 0, 0], "Mo from the precursor alone, if its residues can form solids, and its carbon graphite, with no barrier": [0.0068, 0, 3.0, 3.6, 17, 210, 2000], "C left in broken ligands by its first dose": [10, 16, 16, 16, 16, 16, 15], "at_400_°C_where_the_cycles_give_no_growth": {"left_on_each_nm2": {"C2*": 8.4, "O*": 2.1, "C*": 0.088}}}, "RPBE": {"outcomes": {"50 to 150 °C": "no growth of Mo, with solid Mo2C favoured", "175 to 575 °C": "no growth of Mo, with solid C favoured", "600 to 650 °C": "no growth of Mo, with solid Mo2C favoured"}, "°C": [100, 150, 200, 250, 300, 350, 400], "Mo in a cycle": [0, 0, 0, 0, 0, 0, 0], "Mo from the precursor alone, with no sink for its carbon": [0, 0, 0, 0, 0, 0, 0], "Mo from the precursor alone, if its residues can form solids, and its carbon graphite, with no barrier": [0, 0, 0.043, 1.0, 6.6, 67, 500], "C left in broken ligands by its first dose": [12, 12, 13, 12, 12, 12, 12], "at_400_°C_where_the_cycles_give_no_growth": {"left_on_each_nm2": {"C2*": 5.4, "C*": 1.4}}}, "rev-vdW-DF2, if every adsorbate crowds every other": {"50 to 100 °C": "no growth of Mo, with solid MoC favoured", "125 to 650 °C": "no growth of Mo, with solid C favoured"}}, "one_simulated_cycle": {"about": "Cycle 100 of rev-vdW-DF2's simulation at 400 °C, on each nm². Only the largest amounts are given.", "doses": [{"dose": "MoH2Cp2", "gases_given_off_less_taken_up": {}, "left_after_its_purge": {"C2*": 8.4, "O*": 4.3, "C*": 0.13}}, {"dose": "CH3OH", "gases_given_off_less_taken_up": {"H2(g)": 0.05, "CH3OH(g)": -0.046, "HCHO(g)": 0.041}, "left_after_its_purge": {"C2*": 8.4, "O*": 4.3, "C*": 0.13}}]}, "simulated_window_up_to_400_°C": {"rev-vdW-DF2": "none", "r²SCAN+rVV10": "none", "optB88-vdW": "none", "RPBE": "none", "agreement": "No functional has one.", "rev-vdW-DF2, if every adsorbate crowds every other": "none", "rev-vdW-DF2, if the steps whose tops weren't found have no barrier": "none"}}